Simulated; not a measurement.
{"formula": "Hg2PuF4", "space_group": "C2/m", "property": "orbital make-up of the electronic states", "method": {"name": "r²SCAN+U (U = 1 eV on Pu), with Löwdin's projections of the states", "program": "dft", "known_error": "We haven't tested it with a U on an f shell, and without a U another choice of orbitals often changes a share by 10 to 60% of itself, and typically moves a centre by 0.1 eV, or by 0.3 for an early metal's d and 0.7 for a metal's p."}, "notes": ["The DFT code projects the states on free atoms' orbitals, made orthogonal by Löwdin's method, and our own script averages over energy, so counts and shares are approximate.", "A shell's centre is the mean energy of the middle 80% of its filled states, over all its element's atoms, and its marks are the means around their 10% and 90% points. Its count includes its share of the bonds, so a formally empty shell has one too.", "What a shell has below the lowest energy that is counted, as in the 2s bands of N, O and F, is left out, so its count can be short.", "Energies are from the Fermi level, and states are counted down to −12 eV, or −17 for Hg 5d. A shell may have gaps between its marks, so its centre is a mean and needn't be a level. Weight in a distant band can pull a mark far out, and the centre too.", "The U lowers the filled states of the shell that it acts on and raises the empty ones, so these figures depend on its size.", "In reality the 5f states of Pu are much changed by spin–orbit coupling and by correlation, which are left out, so their figures are only a rough guide.", "Densities of states are of both spins, and are converged to about 5%, except beside narrow peaks and in dips. Those at the Fermi level are averaged over about 0.1 eV, so beside a steep edge they take in its tail.", "The rest of the states lies in shells that aren't named, such as most elements' outer s, or in no orbital, as between the atoms. Most metals' empty p shells aren't projected on, so their neighbours' counts and shares take in part of that weight.", "The d shell of Pu is wide enough to take in part of the neighbours' states, so its weight in the filled states and at the Fermi level can be too high.", "These states are calculated without spin–orbit coupling, which would split Hg 5d.", "The remaining notes are on the crystal's structure and ground state.", "The ground state's moments on plutonium are the spins alone, without the orbital moments that spin–orbit coupling brings. The real moments on plutonium, and their order, may be quite different, and in many such metals they vanish.", "r²SCAN+U can choose the wrong magnetic order, or give one to a crystal that really has none."], "caution": "The crystal's structure or ground state is in some doubt; see the notes after the results.", "structure": {"cell": {"a": 7.053, "b": 5.668, "c": 8.419, "beta": 91.98}, "sites": [["Hg", "4i", 0.28, 0, 0.5014], ["Pu", "2a", 0, 0, 0], ["F", "4e", 0.25, 0.25, 0], ["F", "4i", 0.014, 0, 0.7455]], "relaxed_in": "r²SCAN+U (U = 1 eV on Pu)", "starting_structure": "a calculated one from the Alexandria database"}, "values": {"filled_shells": {"Hg 5d": {"electrons_per_atom": 10.0, "centre_eV": -6.19, "lower_mark_eV": -7.0, "upper_mark_eV": -5.4}, "Pu 6d": {"electrons_per_atom": 1.0, "centre_eV": -5.85, "lower_mark_eV": -7.1, "upper_mark_eV": -4.3}, "Pu 5f": {"electrons_per_atom": 4.9, "centre_eV": -1.9, "lower_mark_eV": -4.9, "upper_mark_eV": -0.6}, "F 2p": {"electrons_per_atom": 5.5, "centre_eV": -5.25, "lower_mark_eV": -6.5, "upper_mark_eV": -4.2}}, "states_at_the_fermi_level_per_eV_per_atom": 0.64, "mean_states_per_eV_per_atom_in_ranges_from_the_fermi_level": {"−1.5 to 0 eV": 0.23, "−0.3 to 0 eV": 0.32, "0 to 0.3 eV": 0.27, "0 to 1.5 eV": 0.19}, "shares_at_the_fermi_level_percent": {"Pu 5f": 86, "F 2p": 3, "the rest": 10}, "states_at_the_fermi_level_per_eV_per_atom_of_its_element": {"Hg 5d": 0.006, "Pu 6d": 0.007, "Pu 5f": 3.88, "F 2p": 0.035}}, "ground_state": {"method": "r²SCAN+U", "program": "dft", "energy_above_hull_meV_per_atom": 144, "magnetic_order": "ferromagnetic", "kind_of_order_is_decided_in_this_method": false}, "notes_on_the_results": {"notes": ["Within 1.5 eV of the Fermi level the density of states, per eV and atom and averaged over about 0.1 eV, is highest (1.02) at the lower end of that range. Within 1.5 eV of the Fermi level it is lowest (0.040) at +0.75 eV.", "The remaining notes are on the crystal's structure and ground state.", "The crystal's relaxation moved far from the starting structure.", "The crystal's relaxation began in space group I4/mmm with 7 atoms in the primitive cell, and didn't keep that symmetry.", "The magnetic order is undecided, since the lowest states are too close to rank with confidence.", "The electrons with a U may settle in several states, and this is the lowest that a search found in this cell. An order of f orbitals can distort a crystal far more here than it really does.", "The crystal comes out as a metal with its U, which suits insulators: a U favours moments, and an order of charges or orbitals that would open a gap can be missed."]}, "run_times": {"this_property": ["r²SCAN+U single point with density of states (7 atoms, 320 k-points, 1,800-point k-mesh for the density of states, spin-polarised): 2.5 min on 16 vCPUs (Intel Xeon)."]}}